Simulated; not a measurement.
{"formula": "Ba2MgSbAs", "space_group": "Cmc2_1", "property": "piezoelectric response", "method": {"name": "r²SCAN+rVV10, from the Berry phases and stresses of strained cells, the Born charges and the vibrations at Γ, at 0 K, with the response to a field in r²SCAN", "program": "dft", "known_error": "In our tests of r²SCAN on three crystals like wurtzite, d₃₃ was 2 to 20% from the measured one, and a soft crystal's coefficients, or those whose electrons' and atoms' parts largely cancel, can be much further off."}, "notes": ["The coefficients are the independent ones of one domain, in Voigt's notation, with x along a and y in the plane of a and b. e is for a held strain, and d for a free crystal. Both change sign in the inverted crystal.", "The values leave out spin–orbit coupling.", "The remaining notes are on the crystal's structure and ground state.", "Without spin–orbit coupling, a narrow gap in r²SCAN+rVV10 of a compound of Sb, Te, Hg or Tl can be too wide as well as too narrow.", "With spin–orbit coupling a gap in r²SCAN+rVV10 is usually too narrow, so it needn't be nearer the real one than the gap without."], "structure": {"cell": {"a": 4.781, "b": 18.314, "c": 7.948}, "sites": [["Ba", "4a", 0, 0.0312, 0], ["Ba", "4a", 0, 0.1958, 0.2936], ["Mg", "4a", 0, 0.4087, 0.1375], ["Sb", "4a", 0, 0.1695, 0.723], ["As", "4a", 0, 0.4449, 0.7957]], "relaxed_in": "r²SCAN+rVV10", "starting_structure": "a calculated one from the Open Quantum Materials Database"}, "values": {"largest_longitudinal_e_C_per_m2": 0.73, "largest_longitudinal_d_pC_per_N": 42.0, "largest_shear_d_pC_per_N": 56.8, "size_of_hydrostatic_d_pC_per_N": 10.4, "largest_longitudinal_g_mV_m_per_N": 229, "largest_thickness_coupling_k2_percent": 9.2, "largest_shear_thickness_coupling_k2_percent": 18.0, "largest_clamped_film_e31f_C_per_m2": 1.01, "largest_harvesting_figure_GPa": 6.6, "e_C_per_m2": {"e15": -0.1, "e24": -0.32, "e31": -0.03, "e32": -0.48, "e33": 0.73}, "d_pC_per_N": {"d15": -3.6, "d24": -16.4, "d31": -4.2, "d32": -27.4, "d33": 42.0}, "elastic_constants_GPa": {"C11": 75.9, "C12": 24.1, "C13": 22.7, "C22": 55.5, "C23": 27.3, "C33": 37.5, "C44": 19.5, "C55": 27.1, "C66": 24.7}}, "ground_state": {"method": "r²SCAN+rVV10", "program": "dft", "energy_above_hull_meV_per_atom": 30, "magnetic_order": "none"}, "notes_on_the_results": {"notes": ["The longitudinal e is largest in size along c, at +0.73 C/m². Of that, +0.10 comes from the electrons with the atoms held, and +0.63 from the atoms' shifts, to which the vibration at 101 cm⁻¹ (50% Sb and 47% Ba, by kinetic energy) gives +0.38.", "A plate's most nearly longitudinal thickness vibration has a coupling k² of up to 9.2%, with the plate's normal along c. Along it, the static permittivity with the cell held is 15.7, and the stiffness against stretching is 37 GPa. A shear thickness vibration's k² is up to 18.0%, with the normal along (x, y, z) = (0.00, 0.52, 0.85). Its motion is along (x, y, z) = (0.00, 0.74, −0.67), with an e of 0.56 C/m² in size and a stiffness at zero field of 10.0 GPa. The static permittivity along that normal is 16.1.", "In a film that its substrate holds in the plane, the transverse coefficient e₃₁,f, which is the charge on its faces for a stretch in the plane, is up to 1.01 C/m² in size, with the film's normal along c. With that normal, e₃₁,f is −1.01 C/m² for a stretch along (x, y, z) = (0.00, 1.00, 0.00), against −0.47 for one across that. Of the −1.01, −0.06 comes from the electrons with the atoms held, and −0.95 from the atoms' shifts. The harvesting figure e₃₁,f²/ε is up to 6.6 GPa, with the normal along c, where the film's relative permittivity is 17.3.", "In size, the largest longitudinal d is 42.0 pC/N, along c. The largest voltage coefficient g of a plate with electrodes on its faces, which is d over the free crystal's permittivity, both along its normal, is 229 mV m/N, along c. The largest shear coefficient of any cut is 56.8 pC/N in size, with the field along (x, y, z) = (0.00, 0.55, 0.84), and the shear in a plane that contains the field. The hydrostatic coefficient, which is the polarisation that an equal pressure on all sides gives, is 10.4 pC/N in size. For a field along the polar axis, in whichever sense gives the larger result, the least of the three principal strain coefficients is −27.4 pC/N."]}, "run_times": {"this_property": ["r²SCAN+rVV10 finite-difference Γ-point phonons with their ground state (10 atoms, 60 k-points): 44 s on 16 vCPUs (AMD EPYC).", "r²SCAN DFPT permittivity and Born charges with their ground state (10 atoms, 60 k-points, 270-point k-mesh for the density and further k-points of its own for the field's response): 88 s on 16 vCPUs (AMD EPYC).", "r²SCAN+rVV10 single point with Berry-phase polarisation, 7 runs (10 atoms, 245 k-points): 11 to 36 s each on 16 vCPUs, summing to 2.4 min.", "Together these used 73 vCPU-minutes."]}}